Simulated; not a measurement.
{"formula": "Sr3BiI3", "space_group": "Pm-3m", "property": "refractive index and optical absorption", "method": {"name": "r²SCAN+rVV10 by independent particles, moved to HSE06's gap, without excitons, local fields, phonons or spin–orbit coupling", "program": "dft", "known_error": "In our tests on 54 crystals with direct gaps over 1.2 eV, it missed the refractive index measured below the gap by 3% on average, while Abbe numbers were about a quarter too high, and absorption near the edge was often only half the measured."}, "notes": ["The onsets share the error of HSE06's gap. In our tests on 56 compounds of Tl, Pb or Bi, HSE06 without spin–orbit coupling missed the measured gap by 0.5 eV on average, and was usually too wide.", "The remaining notes are on the crystal's structure and ground state.", "Without spin–orbit coupling, the gap in r²SCAN+rVV10 of a compound of Pb, Bi or Po can be far wider than the real one, as it is in PbTe and Bi₂Te₃.", "With spin–orbit coupling a gap in r²SCAN+rVV10 is usually too narrow, so it needn't be nearer the real one than the gap without."], "caution": "Some of these results are doubtful; see the notes after them.", "values": {"refractive_index_at_long_wavelengths": 2.28, "electronic_permittivity": 5.22, "refractive_index_at_589_nm": 2.67, "abbe_number": null, "onset_of_direct_absorption_at_1_per_μm_eV": 1.86, "onset_above_band_gap_eV": 0.01, "onset_of_direct_absorption_at_10_per_μm_eV": 2.38, "direct_absorption_at_589_nm_per_μm": 6.1, "efficiency_of_an_ideal_solar_cell_0.5_μm_thick_by_direct_absorption_percent": 25.5}, "structure": {"cell": {"a": 6.676}, "sites": [["Sr", "3c", 0, 0.5, 0.5], ["Bi", "1b", 0.5, 0.5, 0.5], ["I", "3d", 0.5, 0, 0]], "relaxed_in": "r²SCAN+rVV10", "starting_structure": "a calculated one from the Alexandria database"}, "ground_state": {"method": "r²SCAN+rVV10", "program": "dft", "energy_above_hull_meV_per_atom": 0, "magnetic_order": "none"}, "notes_on_the_results": {"notes": ["Every transition is moved up by 0.34 eV, which makes the least direct gap 1.85 eV, as in HSE06. That is also its band gap.", "The transition across r²SCAN+rVV10's least direct gap, at Γ, is allowed: its Kane energy 2|p|²/m is 2.03 eV, as a mean over polarisations. Several states lie at each end, and the Kane energy is summed over those at one end.", "Up to 9 eV, the mean ε₂, smoothed by 0.1 eV, has peaks of 4.4 at 4.9 eV, 6.7 at 6.3 eV and 6.0 at 7.6 eV.", "Light of 589 nm lies above the direct gap, so the index there is the real part of a complex one, which we haven't tested and which can change fast with the wavelength. The index doesn't rise from 656 nm to 486, where it is 2.72 and 2.70, so it has no Abbe number.", "Sunlight (AM1.5G) offers 18.3 mA/cm² above the band gap of 1.85 eV, of which a film 500 nm thick on a mirror, with no reflection at its front, absorbs 17.9. With only the radiative loss of a perfect absorber with that gap, a film's efficiency would be 25.5%.", "Spin–orbit coupling, which is left out, narrows the least direct gap by 0.51 eV, and may move the onsets by as much. The absorption at 589 nm could then be much stronger. A solar cell's efficiency could be far from this one."]}, "run_times": {"this_property": ["HSE06 single point (7 atoms, 32 k-points): 7 s on 16 vCPUs (AMD EPYC).", "r²SCAN+rVV10 single point with independent-particle optics (7 atoms, 54 k-points, 113 bands, k·p interpolation between the k-points): 36 s on 4 vCPUs (Intel Xeon).", "r²SCAN+rVV10 single point with independent-particle optics (7 atoms, 54 k-points, 1 k-point for the optics, 32 empty bands): 22 s on 4 vCPUs (Intel Xeon).", "Together these used 5.7 vCPU-minutes."]}}